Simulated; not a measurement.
{"formula": "InHf2(PO4)3", "space_group": "R-3c", "property": "band gap under pressure", "method": {"name": "r²SCAN, from cells of slightly less and more volume with the shape and atoms relaxed, at 0 K", "program": "dft", "known_error": "In our tests of r²SCAN on nine mostly stiff crystals without moments, the gap's dE/d ln V was on average 1.0 eV from the measured one and its dE/dP 7 meV per GPa, though a soft crystal's error per GPa can be many times that."}, "notes": ["The slopes leave out spin–orbit coupling, which can change them.", "The remaining notes are on the crystal's structure and ground state.", "The gap in r²SCAN is typically 20 to 30% too narrow, by our tests."], "caution": "Some of these results are doubtful; see the notes after them.", "values": {"gap_slope_with_pressure_meV_per_GPa": -2.2, "gap_slope_with_log_volume_eV": 0.28, "least_direct_gap_slope_with_log_volume_eV": 0.28, "hydrostatic_bulk_modulus_GPa": 131}, "structure": {"cell": {"a": 8.69, "c": 24.248}, "sites": [["In", "6b", 0, 0, 0], ["Hf", "12c", 0, 0, 0.1508], ["P", "18e", 0.2855, 0, 0.25], ["O", "36f", 0.0262, 0.2, 0.9014], ["O", "36f", 0.0508, 0.2125, 0.2001]], "relaxed_in": "r²SCAN", "starting_structure": "a guess, made by putting other elements into another crystal's structure, and relaxing or resizing it with learned potentials"}, "ground_state": {"method": "r²SCAN", "program": "dft", "energy_above_hull_meV_per_atom": 0, "band_gap_eV": 4.84, "band_gap_with_spin_orbit_eV": 4.8, "magnetic_order": "none"}, "notes_on_the_results": {"notes": ["With 2% less and more volume (steps of 0.02 in ln V), and the shape and atoms relaxed, the pressure changes by +2.70 and −2.53 GPa, which is a bulk modulus of 131 GPa. Each 1% of volume changes a by 0.39% and c by 0.21%.", "The r²SCAN gap changes by −6 meV when squeezed and by +5 meV when stretched, so dE/d ln V is 0.28 eV and dE/dP is −2.2 meV per GPa.", "The gap stays direct, so the least direct gap has nearly the same slope.", "A slope of under 1 eV in the volume is within the method's error, so even its sign is unsure."]}, "run_times": {"this_property": ["r²SCAN relaxation in a fixed cell, 7 runs (36 atoms, 108 k-points): from 13 s (3 steps) to 44 s (7 steps) on 16 vCPUs (AMD EPYC), summing to 3.1 min.", "r²SCAN single point with band energies, 3 runs (36 atoms, 25 k-points, bands at 24 k-points): 14 to 15 s each on 16 vCPUs (AMD EPYC), summing to 43 s.", "Together these used 62 vCPU-minutes."]}}